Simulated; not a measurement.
{"formula": "GdAtBr2", "space_group": "C2/m", "property": "refractive index and optical absorption", "method": {"name": "r²SCAN+rVV10 by independent particles, moved to HSE06's gap, without excitons, local fields, phonons or spin–orbit coupling", "program": "dft", "known_error": "We have no test on magnets, and in our tests on 54 other crystals with direct gaps over 1.2 eV, it missed the refractive index measured below the gap by 3% on average."}, "notes": ["In a magnet one shift for all transitions is crude, and those within an ion's own shell, which colour many such crystals, are missing. Local fields would lower the index and the absorption most for light polarised perpendicular to its layers. In our tests on four layered semiconductors, that index less the one within the layers was 0.2 to 0.6 too high, so a large birefringence may be half the real one, and a small one many times too small or of the wrong sign. If p, d or f levels of At form a band edge, spin–orbit coupling mixes them, which can brighten a weak or forbidden transition, though not one that parity forbids. r²SCAN+rVV10 misplaces the f levels of Gd, so the transitions from or to them are unreliable.", "Spin–orbit coupling, which is left out, narrows the band gap by an estimated 0.76 eV, and may move the onsets by as much. A solar cell's efficiency could be far from this one.", "The onsets rest on HSE06's gap, which is too narrow in such halides, and leave out excitons, which lower a real edge and so take back part of that error. In our tests on five, that gap lay from 1.5 eV under the measured edge of absorption to 0.3 above it.", "The remaining notes are on the crystal's structure and ground state.", "Nearly all the compounds of At from which the hull is built are copies of like elements' compounds, so a missing competing phase is likelier than usual.", "Spin–orbit coupling, left out unless a result names it, is strong in At. In our r²SCAN tests it raised four astatides' formation energies by 0.2 eV per At atom, lowered KAtF₄'s by as much, and narrowed the astatides' gaps by up to 0.9 eV.", "The gap of a halide in r²SCAN+rVV10 is typically 25 to 35% too narrow, by our tests.", "With spin–orbit coupling a gap in r²SCAN+rVV10 is usually too narrow, so it needn't be nearer the real one than the gap without.", "r²SCAN+rVV10 can choose the wrong magnetic order, or give one to a crystal that really has none."], "structure": {"cell": {"a": 7.117, "b": 13.249, "c": 6.873, "beta": 104.04}, "sites": [["Gd", "4g", 0, 0.168, 0], ["At", "4i", 0.2332, 0, 0.2794], ["Br", "8j", 0.2685, 0.1831, 0.7593]], "relaxed_in": "r²SCAN+rVV10", "starting_structure": "a guess, made by putting other elements into another crystal's structure, with its cell estimated from like compounds, by learned potentials and a fit to DFT's volumes"}, "values": {"refractive_index_at_long_wavelengths": 1.94, "electronic_permittivity": 3.77, "refractive_index_at_589_nm": 2.0, "refractive_index_at_589_nm_by_polarisation": {"at 35° from c": 1.93, "at 49° from a": 2.02, "along b": 2.04}, "birefringence_at_long_wavelengths": 0.088, "birefringence_at_589_nm": 0.105, "abbe_number": 24, "onset_of_direct_absorption_at_1_per_μm_eV": 4.14, "onset_above_band_gap_eV": 0.38, "onset_of_direct_absorption_at_10_per_μm_eV": 4.25, "direct_absorption_at_589_nm_per_μm": 0, "efficiency_of_an_ideal_solar_cell_0.5_μm_thick_by_direct_absorption_percent": 0.0}, "ground_state": {"method": "r²SCAN+rVV10", "program": "dft", "energy_above_hull_meV_per_atom": 23, "magnetic_order": "antiferromagnetic"}, "notes_on_the_results": {"notes": ["Every transition is moved up by 1.35 eV, which makes the least direct gap 4.05 eV, as in HSE06. The band gap in HSE06 is 3.76 eV, and without phonons nothing is absorbed between the two.", "The transition across r²SCAN+rVV10's least direct gap, at Γ, is weak: its Kane energy 2|p|²/m is 0.04 eV, as a mean over polarisations. That is summed over the 2 transitions within about 0.03 eV of the lowest. The first transition at that point whose mean Kane energy is 1 eV or more lies 1.47 eV higher.", "The polarisations' onsets lie close together: their spread, from where one reaches 1 per μm to where all do, is 0.05 eV.", "Up to 11 eV, the mean ε₂, smoothed by 0.1 eV, has 5 peaks, of which the lowest in energy and the most prominent are 0.85 at 4.3 eV, 3.7 at 5.3 eV, 5.1 at 7.3 eV and 5.2 at 8.5 eV."]}, "run_times": {"this_property": ["HSE06 single point with band energies (8 atoms, 3×3×3 k-mesh, bands at 7 k-points, spin-polarised): 2.0 min on 16 vCPUs (Intel Xeon).", "r²SCAN+rVV10 single point with independent-particle optics, 2 runs (8 atoms, 135 k-points, spin-polarised): 3.1 min (1 k-point for the optics, 45 empty bands) and 15 min (77 empty bands, k·p interpolation between the k-points) on 16 vCPUs (Intel Xeon).", "Together these used 5.3 vCPU-hours."]}}